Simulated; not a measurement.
{"formula": "BaAgB9O15", "space_group": "R3c", "property": "lattice thermal conductivity", "of": {"temperature_K": 600}, "method": {"name": "the phonons' Boltzmann equation with three-phonon, four-phonon and isotope scattering, and wave-like tunnelling between branches, on forces from r²SCAN", "program": "The DFT code, phono3py 4.13 and FourPhonon 1.3, with our own scripts for the force constants", "known_error": "In our tests near 300 K, some in PBEsol, crystals that were too anharmonic for this method or had imaginary modes came out at 0.3 to 4 times the measured value."}, "notes": ["The crystal is taken as perfectly ordered, and any mixing of its elements on one kind of site, as in a solid solution, would usually lower the conductivity, and greatly if their masses differ widely.", "Wavevectors q are in the reciprocal axes of the conventional cell.", "The remaining notes are on the crystal's structure and ground state.", "r²SCAN puts Cu's and Ag's filled d levels too high, so such a compound's gap is typically 0.8 to 1.5 eV too narrow, and can close."], "caution": "Some of these results are doubtful; see the notes after them.", "structure": {"cell": {"a": 11.238, "c": 17.462}, "sites": [["Ag", "6a", 0, 0, 0.009], ["Ba", "6a", 0, 0, 0.2153], ["B", "18b", 0.0539, 0.4504, 0.0374], ["B", "18b", 0.1075, 0.3351, 0.7636], ["B", "18b", 0.1188, 0.3804, 0.1528], ["O", "18b", 0.0082, 0.2522, 0.1481], ["O", "18b", 0.0866, 0.4097, 0.3804], ["O", "18b", 0.094, 0.5353, 0.976], ["O", "18b", 0.1507, 0.4744, 0.0936], ["O", "18b", 0.2041, 0.4272, 0.2143]], "relaxed_in": "r²SCAN", "starting_structure": "a guess, made by putting other elements into another crystal's structure, and relaxing or resizing it with learned potentials"}, "values": {"conductivity_W_per_m_K": null}, "ground_state": {"method": "r²SCAN", "program": "dft", "energy_above_hull_meV_per_atom": 0, "magnetic_order": "none"}, "notes_on_the_results": {"notes": ["The conductivity isn't settled, since the calculation gives its phonons a mean width of 13.9% of their frequencies, which is too wide for the method, whose limit is 8%. That width may be the method's error, since the crystal has stiff bonds, with phonons up to 1522 cm⁻¹, and where such bonds swing, as in a molecular ion, this method can overstate four-phonon scattering. Without four-phonon scattering, whose calculated rates are unsure once they are so high, the mean width would be 4.2%. The fitted force constants give no imaginary phonon.", "The solution itself came to 1.55 W/(m K), as a mean over directions. That and the figures below may be far off, and count as no values. In our tests, crystals that were too anharmonic mostly came out at 0.4 to 0.9 times their measured conductivities, but CuI at 4 times. The force constants were fitted to the forces in 48 randomly displaced supercells, with Born charges found by perturbation theory with r²SCAN.", "By direction, the solution came to 1.04 W/(m K) in the plane of a and b, and 2.56 along c.", "The heat capacity is 2.66 MJ/(m³ K). In displacements as large as classical thermal motion's, the cubic forces are 17% of the harmonic ones. The strongest bonds set that figure, which says little of a loosely held atom. Over all the modes, most of which carry little heat, the phonons' widths are on average 13.9% of their frequencies, and would be 4.2% without four-phonon scattering. Four-phonon collisions make 32% of the scattering of those that carry the heat.", "Half of the heat is carried by phonons below 315 cm⁻¹, and nine tenths below 835, in a spectrum that reaches 1522 and whose widest gap runs from 1123 to 1273. Half is carried by free paths of over 0.90 nm, in modes that hold 6.7% of the heat capacity. Half is carried by phonons that are faster than 2.7 km/s, and half by those that live longer than 0.37 ps. These medians follow whichever modes still carry the heat, so more scattering can raise them. Those figures are of the mean over directions. In the worst one, half of the heat is carried by modes that hold 2.5% of the heat capacity, and the carriers' velocities have a median component that way of 1.5 km/s, and their lifetimes a median of 0.40 ps. In the best, those are 4.7%, 2.5 km/s and 0.34 ps.", "By frequency, in steps of 100 cm⁻¹ from zero, the shares of the heat are 21, 5, 21, 7, 8, 14, 9, 3 and 6%, with 5% above 900. By branch, counted from the lowest at each wavevector, the first 6 carry 7, 7, 3, 1, 1 and 0%, and the other 150 together 80%.", "These are the 8 modes with the largest shares of the heat on this mesh of 225 wavevectors, each with its number of equivalent wavevectors, its frequency, speed and lifetime, and their joint share: branch 1 at q = (1/5, 0, 0), ×6, 17 cm⁻¹, 3.2 km/s, 6.0 ps, 3.3%; branch 2 at q = (1/5, 0, 0), ×6, 19 cm⁻¹, 3.0 km/s, 4.9 ps, 2.4%; branch 3 at q = (1/5, 0, 0), ×6, 33 cm⁻¹, 3.8 km/s, 1.7 ps, 1.4%; branch 1 at q = (0, 1/5, 1/3), ×6, 21 cm⁻¹, 2.4 km/s, 4.4 ps, 1.2%; branch 2 at q = (1/5, 0, 1/3), ×6, 23 cm⁻¹, 2.7 km/s, 3.1 ps, 1.1%; branch 1 at q = (1/5, 0, 1/3), ×6, 17 cm⁻¹, 2.4 km/s, 3.6 ps, 0.9%; branch 2 at q = (1/5, 1/5, 1/3), ×12, 32 cm⁻¹, 2.8 km/s, 1.5 ps, 0.9%; branch 1 at q = (0, 0, 1/3), ×2, 20 cm⁻¹, 2.9 km/s, 4.1 ps, 0.8%. The modes nearest Γ also stand for the longer waves that the mesh misses, so their shares, and those of the lowest frequencies, depend on the mesh. The four-phonon rates are sampled at random, so the lifetime and share of a mode that is scattered mostly that way can be far off.", "It would be 24% higher without four-phonon scattering, 1% higher with one isotope of each element, and the same by relaxation times. Tunnelling between modes gives 64% of it, or 0.98 W/(m K), which is left out of the shares of the heat above. In grains of 100 nm, whose walls scatter every phonon, it is 1.53 W/(m K), or 99% as much. That includes 0.98 W/(m K) of tunnelling, which was calculated again with the walls' scattering added to the modes' widths. Of the heat in those grains, tunnelling aside, half is carried below 322 cm⁻¹ and nine tenths below 838, and the lowest three branches carry 16%. With tunnelling, the conductivity within such a grain is 1.03 W/(m K) along a, 1.03 along b and 2.53 along c. Tunnelling isn't calculated again for the mean values without four-phonon scattering and with one isotope of each element, but is held at 0.98 W/(m K).", "By the fitted force constants, the lowest optical mode at Γ is 39 cm⁻¹, moving the atoms mostly along c, with 89% of its kinetic energy on Ag; and the lowest mode of the waves that double the cell, at q = (0, 1/2, 1), is 31 cm⁻¹, moving the atoms mostly along c, with 72% of its kinetic energy on Ag and 20% on Ba. Under 40 cm⁻¹ the fit can be off by tens of cm⁻¹, and can hide a weak instability. A mode can be low because its atoms are heavy, so these shares needn't show which atom is held most loosely.", "At 600 K its phonons are strongly damped. Heat then also shifts their frequencies, which is left out, and can change the value by a third or more. The widths and the four-phonon share may be too high, and the conductivity too low, since the crystal has stiff bonds, with phonons up to 1522 cm⁻¹, and where such bonds swing, as in a molecular ion, this method can overstate four-phonon scattering.", "A separate calculation of its harmonic spectrum, by frozen waves, found no imaginary mode at its own wavevectors."]}, "run_times": {"this_property": ["Drawing of randomly displaced supercells: 6 s on 4 vCPUs (AMD EPYC).", "r²SCAN single point, 52 runs: from 12 s (156 atoms, 2 k-points) to 57 s (260 atoms, 4 k-points) on 16 vCPUs, summing to 22 min.", "r²SCAN DFPT permittivity and Born charges with their ground state (52 atoms, 3×3×3 k-mesh, further k-points of its own for the field's response): 37 s on 16 vCPUs (AMD EPYC).", "phono3py and FourPhonon, phonon Boltzmann transport with three-phonon scattering and randomly sampled four-phonon processes, after a fit of force constants to given forces (52 atoms, 225 three-phonon q-points): 20 min on 16 vCPUs (AMD EPYC).", "Together these used 11 vCPU-hours."]}}